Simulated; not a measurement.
{"formula": "RaHfS3", "space_group": "Pm-3m", "property": "orbital make-up of the electronic states", "method": {"name": "r²SCAN+rVV10, with Löwdin's projections of the states", "program": "our DFT code", "known_error": "In our tests on 61 crystals, our DFT code and VASP agreed within 0.05 eV on a centre and 1 point on a share nine times in ten, but another choice of orbitals often changes a share by 10 to 60% of itself, and typically moves a centre by 0.1 eV, or by 0.3 for an early metal's d and 0.7 for a metal's p."}, "notes": ["Our DFT code projects the states on free atoms' orbitals, made orthogonal by Löwdin's method, and our own script averages over energy, so counts and shares are approximate.", "A shell's centre is the mean energy of the middle 80% of its filled states, over all its element's atoms, and its marks are the means around their 10% and 90% points. Its count includes its share of the bonds, so a formally empty shell has one too.", "Energies are from the valence-band top, and states are counted down to −17 eV. A shell may have gaps between its marks, so its centre is a mean and needn't be a level. Weight in a distant band can pull a mark far out, and the centre too.", "The shares of the highest filled and the lowest empty state are means over any states that are degenerate with them. Those within 0.3 eV can differ, since a flatter band nearby can outweigh that state.", "The rest of the states lies in shells that aren't named, such as most elements' outer s, or in no orbital, as between the atoms. Most metals' empty p shells aren't projected on, so their neighbours' counts and shares take in part of that weight.", "The empty d shell of Ra is projected on for the shares, and not for the counts.", "The d shell of Ra is wide enough to take in part of the neighbours' states, so its weight in the filled states can be too high.", "These states are calculated without spin–orbit coupling, which would split Hf 5d.", "The remaining notes are on the crystal's structure and ground state.", "Nearly all the compounds of Ra from which the hull is built are copies of like elements' compounds, so a missing competing phase is likelier than usual.", "With spin–orbit coupling a gap in r²SCAN+rVV10 is usually too narrow, so it needn't be nearer the real one than the gap without."], "caution": "The crystal's structure or ground state is in some doubt; see the notes after the results.", "structure": {"cell": {"a": 5.003}, "sites": [["Ra", "1a", 0, 0, 0], ["Hf", "1b", 0.5, 0.5, 0.5], ["S", "3c", 0, 0.5, 0.5]], "relaxed_in": "r²SCAN+rVV10", "starting_structure": "a calculated one, made by putting other elements into a structure from the Materials Project or the Crystallography Open Database, with its cell estimated from like compounds, by learned potentials and a fit to DFT's volumes"}, "values": {"filled_shells": {"Hf 5d": {"electrons_per_atom": 2.8, "centre_eV": null, "lower_mark_eV": null, "upper_mark_eV": -1.8}, "S 3p": {"electrons_per_atom": 4.9, "centre_eV": -2.32, "lower_mark_eV": -4.2, "upper_mark_eV": -0.7}}, "shares_within_0.3_eV_of_the_valence_band_top_percent": {"S 3p": 96, "Ra 6d": 3, "the rest": 1}, "shares_within_0.3_eV_of_the_conduction_band_bottom_percent": {"Hf 5d": 85, "Ra 6d": 7, "S 3p": 5, "the rest": 4}, "shares_of_the_highest_filled_state_percent": {"S 3p": 99, "the rest": 1}, "shares_of_the_lowest_empty_state_percent": {"Hf 5d": 87, "Ra 6d": 10, "the rest": 4}}, "ground_state": {"method": "r²SCAN+rVV10", "program": "our DFT code", "energy_above_hull_meV_per_atom": 0, "magnetic_order": "none"}, "notes_on_the_results": {"notes": ["Part of Hf 5d lies far down, among the s bands, which pull its lower mark down to −12.0 eV, and can pull its centre too, which comes out at −4.16 eV, so neither is given as a value.", "The remaining notes are on the crystal's structure and ground state.", "The crystal's relaxation began in space group Amm2 with 5 atoms in the primitive cell, and ended within 0.03 Å of the higher symmetry of space group Pm-3m.", "At its size, the gap in r²SCAN+rVV10 is typically 20 to 40% too narrow, by our tests, and can be under half the real one."]}, "run_times": {"this_property": ["Our DFT code, r²SCAN+rVV10 single point with density of states, 2 runs (5 atoms, 5×5×5 k-mesh, 11×11×11 k-mesh for the density of states): 9 to 23 s each on 4 vCPUs.", "Of these, the runs added for the analysis of the shells (methods run: r²SCAN+rVV10) used 36 vCPU-seconds.", "Of these, the runs added for the analysis of the band edges (methods run: r²SCAN+rVV10) used 92 vCPU-seconds.", "A calculation may also rest on runs that weren't added for it."]}}